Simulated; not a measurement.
{"formula": "Y8Cu7MgO20", "space_group": "P1", "property": "orbital make-up of the electronic states", "method": {"name": "r²SCAN+U (U = 3 eV on Cu), with Löwdin's projections of the states", "program": "our DFT code", "known_error": "In our tests on eleven compounds of Cr to Ni, VASP's U, which acts on other orbitals than our DFT code's, gave the d states 1 to 9 points more of the valence edge, in one made the lowest empty state another band's, and moved the d states' centre up by up to 0.4 eV and the anion's p down by up to 0.6 in the five where those were compared, while another choice of orbitals often changes a share by 10 to 60% of itself."}, "notes": ["Our DFT code projects the states on free atoms' orbitals, made orthogonal by Löwdin's method, and our own script averages over energy, so counts and shares are approximate.", "A shell's centre is the mean energy of the middle 80% of its filled states, over all its element's atoms, and its marks are the means around their 10% and 90% points. Its count includes its share of the bonds, so a formally empty shell has one too.", "What a shell has below the lowest energy that is counted, as in the 2s bands of N, O and F, is left out, so its count can be short.", "Energies are from the valence-band top, and states are counted down to −12 eV. A shell may have gaps between its marks, so its centre is a mean and needn't be a level. Weight in a distant band can pull a mark far out, and the centre too.", "The U lowers the filled states of the shell that it acts on and raises the empty ones, so these figures depend on its size.", "The shares of the highest filled and the lowest empty state are means over any states that are degenerate with them. Those within 0.3 eV can differ, since a flatter band nearby can outweigh that state.", "The rest of the states lies in shells that aren't named, such as most elements' outer s, or in no orbital, as between the atoms. Most metals' empty p shells aren't projected on, so their neighbours' counts and shares take in part of that weight.", "The d shell of Y is wide enough to take in part of the neighbours' states, so its weight in the filled states can be too high.", "The remaining notes are on the crystal's structure and ground state.", "In our tests on ten oxides and oxychlorides of divalent Cu, the gap in r²SCAN with a U missed measured ones by 0.4 eV on average, and was from 1.0 too narrow to 0.4 too wide.", "r²SCAN+U can choose the wrong magnetic order, or give one to a crystal that really has none."], "caution": "The crystal's structure or ground state is in some doubt; see the notes after the results.", "structure": {"cell": {"a": 3.492, "b": 10.799, "c": 12.51, "alpha": 90.36, "beta": 90.08, "gamma": 90.27}, "sites": [["Y", "1a", 0, 0, 0], ["Y", "1a", 0.0044, 0.1673, 0.6745], ["Y", "1a", 0.0356, 0.6684, 0.6692], ["Y", "1a", 0.0371, 0.5015, 0.0076], ["Y", "1a", 0.4961, 0.4155, 0.5037], ["Y", "1a", 0.4902, 0.2478, 0.1761], ["Y", "1a", 0.5508, 0.7506, 0.1739], ["Y", "1a", 0.5479, 0.9159, 0.5034], ["Cu", "1a", 0.1104, 0.9687, 0.2868], ["Cu", "1a", 0.1133, 0.6969, 0.3882], ["Cu", "1a", 0.4398, 0.2219, 0.8896], ["Cu", "1a", 0.4413, 0.947, 0.7843], ["Cu", "1a", 0.6092, 0.452, 0.7883], ["Cu", "1a", 0.9285, 0.1959, 0.3907], ["Cu", "1a", 0.9323, 0.4688, 0.288], ["Mg", "1a", 0.5238, 0.7106, 0.8846], ["O", "1a", -0.0018, 0.5314, 0.438], ["O", "1a", -0.0019, 0.3807, 0.1498], ["O", "1a", -0.0016, 0.605, 0.845], ["O", "1a", 0.0473, 0.8832, 0.1466], ["O", "1a", 0.0429, 0.784, 0.5245], ["O", "1a", 0.0493, 0.0308, 0.4363], ["O", "1a", 0.0512, 0.6341, 0.24], ["O", "1a", 0.1215, 0.0844, 0.8375], ["O", "1a", 0.4348, 0.8341, 0.3376], ["O", "1a", 0.5062, 0.2838, 0.741], ["O", "1a", 0.5043, 0.1357, 0.0273], ["O", "1a", 0.5029, 0.8857, 0.9327], ["O", "1a", 0.5088, 0.0363, 0.6477], ["O", "1a", 0.5344, 0.6304, 0.031], ["O", "1a", 0.5359, 0.7817, 0.7306], ["O", "1a", 0.5402, 0.5316, 0.6518], ["O", "1a", 0.5483, 0.3912, 0.9329], ["O", "1a", 0.6105, 0.3329, 0.3398], ["O", "1a", 0.986, 0.1339, 0.2413], ["O", "1a", 0.9983, 0.2837, 0.5288]], "relaxed_in": "r²SCAN+U (U = 3 eV on Cu)", "starting_structure": "a calculated one from the Materials Project"}, "values": {"filled_shells": {"Y 4d": {"electrons_per_atom": 1.2, "centre_eV": -3.08, "lower_mark_eV": -4.9, "upper_mark_eV": -1.5}, "Cu 3d": {"electrons_per_atom": 9.2, "centre_eV": -3.52, "lower_mark_eV": -5.4, "upper_mark_eV": -1.5}, "O 2p": {"electrons_per_atom": 5.1, "centre_eV": -2.49, "lower_mark_eV": -4.7, "upper_mark_eV": -0.9}}, "shares_within_0.3_eV_of_the_valence_band_top_percent": {"O 2p": 73, "Cu 3d": 21, "Y 4d": 2, "the rest": 3}, "shares_within_0.3_eV_of_the_conduction_band_bottom_percent": {"Cu 3d": 60, "O 2p": 31, "Y 4d": 4, "the rest": 6}, "shares_of_the_highest_filled_state_percent": {"O 2p": 76, "Cu 3d": 20, "Y 4d": 2, "the rest": 3}, "shares_of_the_lowest_empty_state_percent": {"Cu 3d": 59, "O 2p": 30, "Y 4d": 4, "the rest": 7}, "other_spins_edge_below_the_valence_band_top_eV": 0.01, "other_spins_edge_above_the_conduction_band_bottom_eV": 0.32, "top_and_bottom_have_opposite_spins": true}, "ground_state": {"method": "r²SCAN+U", "program": "our DFT code", "energy_above_hull_meV_per_atom": 30, "magnetic_order": "ferrimagnetic", "kind_of_order_is_decided_in_this_method": false}, "notes_on_the_results": {"notes": ["The remaining notes are on the crystal's structure and ground state.", "The magnetic order is undecided, since the lowest states are too close to rank with confidence.", "The electrons with a U may settle in several states, and this is the lowest that a search found in this cell."]}, "run_times": {"this_property": ["Our DFT code, r²SCAN+U single point with density of states (36 atoms, 63 k-points, 480-point k-mesh for the density of states, spin-polarised): 18 min on 16 vCPUs (Intel Xeon)."]}}